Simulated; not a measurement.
{"property": "capture of carriers at a defect's level", "host": "monoclinic HfO₂", "formula": "HfO2", "space_group": "P2_1/c", "defect": "Mg on a site of Hf next to S on a site of O", "symbol": "Mg_Hf–S_O", "level": "(+1/0)", "lies_on": "site 2 of O's 2 kinds (3 Hf at a mean 2.08 Å in the crystal)", "series": ["Capture at the levels of Mg_Hf–S_O in monoclinic HfO₂", "Capture at the (+1/0) level of Mg_Hf in monoclinic HfO₂, alone and with a neighbouring defect", "Capture at the (+1/0) level of S_O in monoclinic HfO₂, alone and with a neighbouring defect"], "method": "Every value is calculated by DFT, and not measured, in our plane-wave PAW DFT code. Each is under its method's name: the screened hybrid HSE06; DD-r²SCAN, which is r²SCAN with a share of 1/ε∞ = 0.22 of unscreened exact exchange; the middle-range hybrid HISS; or plain r²SCAN, whose gap is too narrow. The cell has 144 sites, on r²SCAN's lattice, with one mean-value k-point and smooth cutoffs centred on 510 eV (HSE06 and HISS) and 540 eV (DD-r²SCAN and r²SCAN). Each charge's start came from a search of many sites, shapes and spins in r²SCAN and HSE06, on an earlier build. HSE06 relaxed those starts. To find two states that a downhill path joins, one charge's structure is then given the other charge and relaxed. Each method relaxed both states at those spins, and followed each along the line through the minima, with closed shells kept unpolarised. Lower electronic states were searched for at both minima's structures, and not at the other points. The points take a looser SCF tolerance than the default, which moved a test's energy by under 0.2 meV. Where the carrier leaves its orbital on the defect, the difference of the two curves is extended as a straight line. Levels have Kumagai and Oba's correction (Phys. Rev. B 89, 195205), and count from that method's own band edges. The ions beyond the cell are added, as a second vibration that a point charge displaces, to the relaxation energies, Huang–Rhys factors, light, barriers and cross-sections. Cross-sections follow Alkauskas, Yan and Van de Walle (Phys. Rev. B 90, 075202), on each method's anharmonic curves. All take HSE06's electron–phonon coupling with the bands within 26 meV of the edge, uncorrected for the cell's charge, and a point charge's Sommerfeld factor at HSE06's harmonic mean mass. That analysis is by our own code. There is no spin–orbit coupling, dispersion term, vibrational entropy or narrowing of the gap by vibrations.", "lab_check": {"result": "This kind missed most of the marks that were set before it was compared with measurements. Only its levels passed. The figures are HSE06's, mostly for Si, Ge and GaN, and no gate oxide or silicon nitride was checked.", "levels": "Passed in HSE06 and DD-r²SCAN, and missed in the other two. 55 of 57 were found, and missed by 0.13 eV on average (10% of the gap), and by up to 0.67. DD-r²SCAN's missed by 0.13, HISS's by 0.18 and r²SCAN's by 0.28. Differences within a host missed by 0.14 eV, which is 90% of their mean size, though those over 0.2 eV had the right sign in 93% of pairs. The only three in oxides (Ga₂O₃ and ZnO) were all about 0.4 eV too shallow (34 to 71% of their depth). HSE06's gaps of GaN and AlN are 8% too narrow, and the other hybrids' 5 to 16% too wide. Oxides' gaps may be further off.", "relaxation_energies": "Missed. 20 were too large by 0.17 eV on average (53% of the measured mean), as an offset and not a factor, and the other hybrids' were larger still. In GaN about 0.07 eV of that comes from how the measured ones are defined. Changes within a host were good to 28%, and those over 0.1 eV had the right sign in 96% of pairs. Ten phonon energies were 37% too low, largely as they leave out the ions beyond the cell.", "light": "Missed. All 16 energies were too low, by 0.45 eV on average (17%; DD-r²SCAN's missed by 12% and HISS's by 11%) and by up to 1.3 in ZnO, though changes over 0.2 eV within a host all had the right sign. Ten widths in GaN were within 11% on average, but their order was unreliable.", "cross_sections": "Missed badly. 30 of 44 got a value. The 16 that release under three times their relaxation energy were off by a median factor of 10, and by up to 10⁵. The other 14 were off by a median factor of about 6,000, and by up to 10¹⁰ or more, nearly all too low, as were all 7 at attractive centres.", "barriers": "Missed. The cross-sections' own had a value for only 11, which missed by 0.02 eV on average, or as much as their size. Of the 16 classical barriers on the curves, 8 were under 0.1 eV, and the rest were 0.12 to 2.3 eV. So a high barrier or a small cross-section here doesn't show that the real capture is slow."}, "known_error": "A random sample, of 69 levels of 25 defects, was repeated in HSE06 in a cell about twice as large, at one k-point. In gaps over 2 eV the levels moved by 0.3% of the gap on average, the relaxation energies by 1.5% of their mean and the barriers by 5% of theirs. In narrower gaps those were 1.3%, 7% and 27%, the last mostly in a few cases. Cross-sections typically moved under twofold, but at worst by over 10⁵ (in Ge). By the later, fuller set of those repeats, about one in nine distances between the minima, and one in seven Huang–Rhys factors, moved by 10% or more. Searching 26 crossings in all coordinates changed their barriers by about 20% of their mean, and lowered 5 by over 0.1 eV. In a small cell, VASP's HSE06 repeated 172 sums of the two relaxation energies to 0.3% of their mean in the wider gaps, and to 0.5% in the narrower. In one more it ended in another electronic state, and was 55% higher. A barrier that rests on an extended curve is rough. Searching 61 defects again, with three times the random moves, found a lower state at 7 of their 183 stable charges (4%).", "definitions": "Q is the mass-weighted distance along the straight line from the higher charge's minimum (x = 0) to the lower's (x = 1). A charge's relaxation energy is its energy at the other's structure above its own minimum. Its phonon energy is from the cell's curvature along Q about that minimum, and its Huang–Rhys factor counts the phonons in its relaxation. A barrier on the curves is the least classical energy at which the two states meet, with the carrier at its band's edge. Tunnelling or a crossing off the line can make a real activation energy far lower, and a repulsive centre's field adds to it. Marcus's is (released − λ)²/4λ, for the mean relaxation energy λ, where the two are within twofold. A capture is inverted if it releases more than the final charge's relaxation energy. Light's energies are vertical ones, between the level and that band's edge. They're given where they lie in the gap and both charges keep the carrier on the defect, and don't show that it glows. A width is at half height, for a Gaussian. It takes one vibration along the line for all those in the cell, and so is narrower than they would give wherever soft and stiff ones both take part. A cross-section is for direct capture by many phonons alone, into one final structure, and is the coefficient over √(3kT/m), with the density-of-states mass. It leaves out capture through excited or hydrogen-like states, other vibrations, Auger capture and light, so a real one can be far larger. The carrier is taken to be in its band, though many oxides trap holes by themselves. A host's atom between the sites, with an empty site beside it, has sometimes just swung aside by about 1 Å, with its bonds whole. A small v is a vacancy.", "notes_with_values_in_HSE06_unless_they_name_another_method": ["In this host HSE06 traps a hole with no defect, about 0.11 eV from its band's edge. So a defect binds one only by as much as its level is deeper than that.", "Some of these results are doubtful; see the notes after them."], "band_gap_eV": {"HSE06": 5.72, "DD-r²SCAN": 6.58, "HISS": 6.58, "r²SCAN": 4.59}, "level_above_valence_band_eV": {"HSE06": 1.68, "DD-r²SCAN": 2.12, "HISS": 2.21, "r²SCAN": 1.01}, "distance_between_the_minima_u½Å": {"HSE06": 2.45, "DD-r²SCAN": 2.5, "HISS": 2.51, "r²SCAN": 2.4}, "longest_move_of_an_atom_Å": {"HSE06": 0.19, "DD-r²SCAN": 0.19, "HISS": 0.19, "r²SCAN": 0.18}, "part_of_each_relaxation_energy_from_ions_beyond_the_cell_eV": 0.28, "states": [{"charge": 1, "net_spin_μB": 1, "structure_in_HSE06": "One S lies between the sites, with 1 O at 1.60 Å, 1 Mg at 2.42 Å and 2 Hf at 2.70 to 2.95 Å. One Mg lies 0.48 Å from a 7-fold site of Hf, with 6 O at 1.99 to 2.47 Å and 1 S at 2.42 Å. A 3-fold site of O is empty, 1.50 Å from the S and 2.40 Å from the Mg. Those two atoms are 2.42 Å apart.", "relaxation_energy_eV": {"HSE06": 0.98, "DD-r²SCAN": 1.02, "HISS": 1.08, "r²SCAN": 0.85}, "phonon_energy_meV": {"HSE06": 32, "DD-r²SCAN": 32, "HISS": 33, "r²SCAN": 30}, "Huang_Rhys_factor": {"HSE06": 25.0, "DD-r²SCAN": 26.0, "HISS": 27.0, "r²SCAN": 22.0}}, {"charge": 0, "net_spin_μB": 0, "structure_in_HSE06": "One S lies between the sites, with 1 O at 1.67 Å, 1 Mg at 2.36 Å and 3 Hf at 2.70 to 3.09 Å. One Mg lies 0.46 Å from a 7-fold site of Hf, with 6 O at 2.01 to 2.48 Å and 1 S at 2.36 Å. A 3-fold site of O is empty, 1.40 Å from the S and 2.39 Å from the Mg. Those two atoms are 2.36 Å apart.", "relaxation_energy_eV": {"HSE06": 1.04, "DD-r²SCAN": 1.08, "HISS": 1.13, "r²SCAN": 0.95}, "phonon_energy_meV": {"HSE06": 32, "DD-r²SCAN": 32, "HISS": 33, "r²SCAN": 31}, "Huang_Rhys_factor": {"HSE06": 27.0, "DD-r²SCAN": 28.0, "HISS": 29.0, "r²SCAN": 25.0}}], "electron_capture": {"reaction": "Mg_Hf–S_O(+1) + e⁻ → Mg_Hf–S_O(0)", "centre": "attractive", "energy_released_eV": {"HSE06": 4.04, "DD-r²SCAN": 4.46, "HISS": 4.37, "r²SCAN": 3.58}, "barrier_on_the_curves_eV": {"DD-r²SCAN": "over 2.5"}, "Marcus's_barrier_eV": {"HSE06": 2.27, "DD-r²SCAN": "over 2.5", "HISS": 2.41, "r²SCAN": 1.99}, "emitted_light_eV": {"HSE06": 2.99, "DD-r²SCAN": 3.38, "HISS": 3.24, "r²SCAN": 2.63}, "its_width_at_0_K_eV": {"HSE06": 0.52, "DD-r²SCAN": 0.53, "HISS": 0.54, "r²SCAN": 0.5}, "absorbed_light_that_frees_the_carrier_eV": {"HSE06": 5.01, "DD-r²SCAN": 5.48, "HISS": 5.45, "r²SCAN": 4.43}, "doubts_on_the_cross_section": "In HSE06 the capture releases over three times its relaxation energy, where one vibration gives far too little, and other routes usually take over. An attractive centre often captures much faster through its hydrogen-like states.", "direct_multiphonon_cross_section_at_300_K_cm²": {"HSE06": "under 1e-24", "DD-r²SCAN": "under 1e-24", "HISS": "under 1e-24", "r²SCAN": "under 1e-24"}, "in_HSE06": {"coupling_eV_per_u½Å": 0.0017, "coupling_taken_at": "Mg_Hf–S_O(0)", "Sommerfeld_factor_at_300_K": 10.0}}, "hole_capture": {"reaction": "Mg_Hf–S_O(0) + h⁺ → Mg_Hf–S_O(+1)", "centre": "neutral", "energy_released_eV": {"HSE06": 1.68, "DD-r²SCAN": 2.12, "HISS": 2.21, "r²SCAN": 1.01}, "barrier_rests_on_an_extended_curve_in": "DD-r²SCAN and r²SCAN", "barrier_on_the_curves_eV": {"r²SCAN": 0.01}, "Marcus's_barrier_eV": {"HSE06": 0.11, "DD-r²SCAN": 0.28, "HISS": 0.27, "r²SCAN": 0.0}, "emitted_light_eV": {"HSE06": 0.7, "DD-r²SCAN": 1.1, "HISS": 1.12, "r²SCAN": 0.16}, "its_width_at_0_K_eV": {"HSE06": 0.49, "DD-r²SCAN": 0.5, "HISS": 0.51}, "absorbed_light_that_frees_the_carrier_eV": {"HSE06": 2.73, "DD-r²SCAN": 3.2, "HISS": 3.33, "r²SCAN": 1.96}, "doubts_on_the_cross_section": "With the coupling at Mg_Hf–S_O(0) instead, HSE06 gives 3.8e-19 cm².", "direct_multiphonon_cross_section_at_300_K_cm²": {"HSE06": 3.2e-17, "DD-r²SCAN": 4.8e-19, "HISS": 5.8e-19, "r²SCAN": 8.5e-16}, "its_range_among_the_hybrids_in_decades": 1.8, "in_HSE06": {"coupling_eV_per_u½Å": 0.0063, "coupling_taken_at": "Mg_Hf–S_O(+1)", "Sommerfeld_factor_at_300_K": 1.0, "coefficient_at_300_K_cm³_per_s": 2.1e-10, "cross_section_cm²": {"150 K": 2.2e-17, "450 K": 5.1e-17}, "its_activation_energy_near_300_K_eV": 0.03}}, "agreement_between_methods": {"the_level_lies": {"in the gap's lower half": "HSE06, DD-r²SCAN, HISS and r²SCAN"}, "the_lower_barrier_on_the_curves_is": {"the hole's": "HSE06, DD-r²SCAN, HISS and r²SCAN"}, "the_electron's_capture_is": {"inverted": "HSE06, DD-r²SCAN, HISS and r²SCAN"}, "the_hole's_capture_is": {"inverted": "HSE06, DD-r²SCAN, HISS and r²SCAN"}, "range_of_λ_among_the_hybrids_as_percent_of_its_mean": 9}, "atoms_in_HSE06": {"orbital_that_takes_the_carrier": "By Löwdin's projections at x = 0.5 and one k-point, which can make like atoms differ, it has 56% on S1 (mostly p), 10% on O1 (mostly p) and 6% on O9 (mostly p), and 2% on the half of the atoms that is furthest from the defect.", "bonds_and_near_distances_that_change_most_Å_from_+1_to_0": ["Hf1–S1 3.246 → 3.090", "Hf2–S1 2.954 → 2.862", "Hf5–O7 2.319 → 2.228", "O1–S1 1.598 → 1.669", "Hf3–O11 2.204 → 2.274", "Hf4–O1 2.155 → 2.091"], "columns": "atom | place at x = 0, in Å from the defect's middle | move to x = 1, in Å | moments at x = 0 and 1, in μB | Bader charges likewise", "nearest_atoms": ["S1 | 0.74 0.30 -0.72 | -0.01 -0.07 0.09 | 0.54 0.00 | 0.41 -0.17", "Mg1 | -1.46 0.34 0.28 | 0.02 0.00 -0.03 | 0.01 0.00 | 1.75 1.75", "O1 | 0.33 1.84 -0.52 | 0.04 0.02 0.04 | 0.12 0.00 | -1.31 -1.29", "O2 | -2.71 1.58 1.22 | 0.00 0.00 -0.01 | 0.00 0.00 | -1.46 -1.46", "O3 | -2.17 -1.17 1.41 | 0.00 0.00 -0.01 | 0.00 0.00 | -1.44 -1.44", "O4 | -1.76 -1.09 -1.26 | -0.03 -0.03 -0.02 | 0.02 0.00 | -1.43 -1.43", "O5 | -0.27 1.02 1.97 | -0.02 0.01 0.05 | 0.01 0.00 | -1.39 -1.38", "O6 | -2.11 1.51 -1.47 | 0.00 -0.01 0.01 | 0.00 0.00 | -1.44 -1.44", "O7 | 2.72 -1.11 1.27 | 0.11 -0.03 0.04 | 0.02 0.00 | -1.43 -1.43", "Hf1 | 1.43 0.10 2.44 | 0.00 0.00 -0.07 | 0.02 0.00 | 2.74 2.73", "Hf2 | 2.00 -2.34 -0.35 | 0.01 0.04 0.01 | 0.03 0.00 | 2.73 2.72", "O8 | 1.15 -1.55 -2.14 | 0.10 -0.14 -0.09 | 0.06 0.00 | -1.32 -1.34", "O9 | 0.62 1.13 -3.15 | 0.03 0.07 -0.08 | 0.08 0.00 | -1.32 -1.35", "O10 | 0.14 -3.12 -0.43 | 0.00 0.02 0.01 | 0.00 0.00 | -1.37 -1.37", "Hf3 | 2.36 0.03 -2.87 | -0.08 -0.01 0.04 | 0.01 0.00 | 2.75 2.75", "Hf4 | 2.03 3.13 -0.26 | -0.01 -0.01 0.01 | 0.01 0.00 | 2.75 2.75", "Hf5 | 3.65 -2.60 2.78 | 0.01 0.01 -0.01 | 0.00 0.00 | 2.78 2.77", "O11 | 3.42 1.53 -4.08 | 0.00 0.01 0.00 | 0.00 0.00 | -1.41 -1.41"]}, "curves_in_HSE06": {"columns": "x | Q in u½Å | the cell's energy in eV above its own minimum, of Mg_Hf–S_O(+1) | of Mg_Hf–S_O(0). Brackets mark a point that the curve leaves out, as one charge's electrons are changing their state there or before it, and a dash one that wasn't obtained.", "points": ["-1.78 | -4.38 | 2.606 | 6.100", "-1.33 | -3.25 | 1.408 | 4.238", "-0.88 | -2.16 | 0.609 | 2.751", "-0.44 | -1.08 | 0.147 | 1.591", "0.00 | 0.00 | 0.000 | 0.759", "0.25 | 0.61 | 0.046 | 0.424", "0.50 | 1.23 | 0.180 | 0.187", "0.75 | 1.84 | 0.398 | 0.047", "1.00 | 2.45 | 0.694 | 0.000", "1.43 | 3.51 | 1.370 | 0.138", "1.90 | 4.67 | (2.246) | 0.598", "2.39 | 5.85 | – | 1.400", "2.89 | 7.09 | – | 2.601"]}, "host_crystal": {"primitive_cell_Å": ["5.1136 0.0000 -0.0068", "0.0000 5.1816 0.0000", "-0.8647 0.0000 5.2237"], "supercell_matrix": [[-1, 2, -1], [1, 2, 1], [2, -1, -1]], "nearest_image_Å": 12.4, "means_over_directions_in_r²SCAN": {"optical_permittivity": 4.55, "static_permittivity": 17.6, "mean_longitudinal_optical_phonon_meV": 83}, "masses_of_one_band_and_valley_in_HSE06": {"electron": {"density_of_states": 1.6, "harmonic_mean": 1.3}, "hole": {"density_of_states": 3.1, "harmonic_mean": 2.7}}}, "notes_on_the_results": {"notes_with_values_in_HSE06_unless_they_name_another_method": ["In Mg_Hf–S_O(+1), S has left its site.", "Mg_Hf–S_O(+1) is never the lowest charge (a negative U), by at least 0.91 eV: +2 and 0 are equal at 2.55 eV from the valence band's edge.", "This Mg_Hf–S_O(0) lies 0.05 eV above the lowest that was found at that charge. The level between the two charges' lowest states is at 1.64 eV from the valence band's edge.", "In Mg_Hf–S_O(0), S has left its site.", "When the lowest Mg_Hf–S_O(0) was given a hole, it relaxed to a state 0.29 eV above the lowest Mg_Hf–S_O(+1)."]}, "run_times": ["HSE06 relaxation and search for lower electronic states in our DFT code, 4 runs (144 atoms): 33 to 53 s each on one H100.", "HSE06 in our DFT code: both charges' relaxations, the points of both curves, and the searches for lower electronic states (144 atoms): 229 s on one H100.", "HSE06 relaxation of the perfect supercell, and band edges in the primitive cell, in our DFT code (144 atoms): 19 s on one H200.", "HSE06 electron–phonon couplings with the band edges in our DFT code (144 atoms): 179 s on one H100.", "DD-r²SCAN in our DFT code: both charges' relaxations, the points of both curves, and the searches for lower electronic states (144 atoms): 382 s on one H100.", "DD-r²SCAN relaxation of the perfect supercell, and band edges in the primitive cell, in our DFT code (144 atoms): 17 s on one H200.", "HISS in our DFT code: both charges' relaxations, the points of both curves, and the searches for lower electronic states (144 atoms): 316 s on one H100.", "HISS relaxation of the perfect supercell, and band edges in the primitive cell, in our DFT code (144 atoms): 49 s on one H200.", "r²SCAN in our DFT code: both charges' relaxations, the points of both curves, and the searches for lower electronic states (144 atoms): 1,084 s on 32 vCPUs (Intel Xeon 6975P-C).", "r²SCAN relaxation of the perfect supercell, and band edges in the primitive cell, in our DFT code (144 atoms): 20 s on 32 vCPUs (AMD EPYC)."]}